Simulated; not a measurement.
{"formula": "SrRh5Sb3", "space_group": "Cmcm", "property": "Mössbauer parameters", "of": {"nucleus": "121Sb"}, "method": {"name": "r²SCAN", "program": "dft", "known_error": "In our tests its isomer shifts missed 16 measured ones by 0.5 mm/s on average, and its quadrupole couplings missed 83 measured ones of various elements, three of them Sb's, by 10% in the median."}, "notes": ["The parameters are for atoms at rest. Velocities are for the γ ray of 37.13 keV. The coupling is eQVzz, for the ground level's tabulated quadrupole moment Q of −543 mb (Stone, IAEA, INDC(NDS)-0833, 2021). A site's number counts its element's sites in the structure's order.", "The isomer shift is against InSb, from the density at the nucleus by a straight line that is fitted to the measured shifts of 16 sites. In our tests that line put InSb itself at +0.47 mm/s, and not at zero. How well it ranks similar crystals hasn't been tested.", "Spin–orbit coupling is left out, which can move the gradients at and beside Sb. In our tests it moved some heavy elements' by next to nothing, and Bi's in Bi₂Se₃ by over half.", "Where the asymmetry is near 1, the signs and Vzz's axis say little."], "structure": {"cell": {"a": 4.17, "b": 13.33, "c": 12.991}, "sites": [["Sr", "4c", 0, 0.1843, 0.25], ["Rh", "4a", 0, 0, 0], ["Rh", "8f", 0, 0.1925, 0.5693], ["Rh", "8f", 0, 0.4458, 0.1385], ["Sb", "4c", 0, 0.9064, 0.25], ["Sb", "8f", 0, 0.3795, 0.5465]], "relaxed_in": "r²SCAN", "starting_structure": "a calculated one from the Alexandria database"}, "values": {"sites": {"Sb1": {"isomer_shift_mm_per_s": 2.21, "quadrupole_coupling_mm_per_s": -7.5, "Vzz_1e21_V_per_m2": 17.1, "asymmetry": 0.72, "Vzz_axis": "along b"}, "Sb2": {"isomer_shift_mm_per_s": 2.15, "quadrupole_coupling_mm_per_s": 4.81, "Vzz_1e21_V_per_m2": -11.0, "asymmetry": 0.91, "Vzz_axis": "at 27° to its shortest bond (to Rh)"}}, "mean_isomer_shift_mm_per_s": 2.17}, "ground_state": {"method": "r²SCAN", "program": "dft", "energy_above_hull_meV_per_atom": 31, "magnetic_order": "none"}, "notes_on_the_results": {"notes": ["By Löwdin's projections, Sb1's valence shell holds 1.47 s and 3.38 p electrons, of which the p orbital along the axis of Vzz holds 1.09 electrons, and the two across it 1.15 each on average; Sb2's valence shell holds 1.48 s and 3.31 p electrons, of which the p orbital along the axis of Vzz holds 1.13 electrons, and the two across it 1.09 each on average. These counts move charge from anions to cations, so they compare only between sites with like neighbours, and to about 0.03 electron. In our tests an imbalance of under 0.2 electron followed the gradient poorly. In a few test crystals an s electron was worth about −19 mm/s of shift, and a p electron +1."]}, "run_times": {"this_property": ["r²SCAN single point with electric field gradients, 2 runs (18 atoms): 14 s (288 k-points) and 21 s (576 k-points) on 16 vCPUs (AMD EPYC).", "r²SCAN single point (18 atoms, 288 k-points): 37 s on 16 vCPUs (Intel Xeon).", "Together these used 19 vCPU-minutes."]}}